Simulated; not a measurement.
{"formula": "CuAlSe2", "space_group": "I-42d", "property": "barrier to an ion's migration", "of": {"ion": "Cu", "charge": 1, "mechanism": "vacancy", "path": "the easiest"}, "method": {"name": "HSE06 in a supercell, on paths from nudged elastic bands in the learned potential PET-MAD", "program": "The DFT code, with UPET 0.3.1 and ASE 3.30 for the paths", "known_error": "In our tests on 21 barriers of charged defects in insulators, nearly all of them vacancies, HSE06 missed the measured one by 0.16 eV on average and was too low in 17, where r²SCAN missed by 0.13 eV."}, "notes": ["The barrier is the least energy, above the lowest form of one isolated vacancy, at which the hops that were found join into an endless path. The energy to make the vacancy, its binding to other defects, and zero-point motion are left out.", "The supercell has 64 atoms and repeats every 11.2 Å, with the crystal's lattice held. The vacancy is made by removing Cu⁺, against a uniform background charge, so no polaron goes with it. The lattice is r²SCAN's, and HSE06's own could give another barrier. The potential has no notion of charge, so its own energies may be those of another charge.", "The potential's own values and the size corrections come from structures that the learned potential PET-MAD relaxed and DFT didn't. The potential was trained on r²SCAN, and has no notion of charge.", "Each energy has its own size correction, for the strain between the defect and its periodic copies, which the potential finds in a cell of 320 atoms.", "HSE06 samples the supercell's whole zone with one special k-point.", "The search follows a limited number of forms and hops, and can miss a lower path.", "Fixed settings of the search for hops, unless a run says otherwise: BFGS relaxes the defect's forms to 0.015 eV/Å or for 150 steps, whichever comes first. A band starts with 5 to 9 images between its ends, and has springs of 1 eV/Å² and the improved tangent. FIRE moves it to 0.3 eV/Å or for 25 steps, and then, with its top image climbing and looser limits for the others, to 0.04 eV/Å or for 80 steps. A band that passes a resting place is split there. A top image that hasn't settled is then moved on its own, by BFGS. A hop is given up if its ends relax to other places, if over 0.12 eV/Å is left on its top image, or if an atom jumps over 2.2 Å between images. In a larger cell BFGS relaxes each form and saddle to 0.01 eV/Å or for 110 steps, with a saddle kept from moving along its band. Any band still running 120 minutes into the search is stopped, and so is any relaxation at 180 minutes.", "Fixed settings of DFT's correction of a hop: it takes up to 10 quasi-Newton steps, which start from the potential's force constants and move no atom over 0.2 Å. They end once the next is predicted to change the energy by under 0.02 eV, or 0.06 after the last that is allowed, and that change is added. A saddle whose first forces reach 0.15 eV/Å (rms) is also tested by a step off it, if any step is left. HSE06 takes its own such steps after the semilocal functional's, from that one's geometry and force constants wherever it has settled the cell.", "The remaining notes are on the crystal's structure and ground state.", "r²SCAN puts Cu's and Ag's filled d levels too high, so such a compound's gap is typically 0.6 to 1.1 eV too narrow, and can close."], "values": {"barrier_eV": 0.79, "path_crosses_the_crystal": "in all three directions", "hops_calculated_in_DFT": [{"between": "two Cu sites", "length_Å": 3.93, "direction": "along ⟨201⟩", "saddle_above_the_lowest_form_eV": 0.79}, {"between": "two Cu sites", "length_Å": 5.59, "direction": "along a", "saddle_above_the_lowest_form_eV": 1.04}], "neighbours_of_the_moving_ion": {"at_the_limiting_saddle": "3 Se at 2.36 to 2.73 Å, 2 more Se at 2.78 Å and 2 Al at 2.89 to 2.95 Å", "nearest_other_atom_there": "Se at 3.48 Å", "nearest_Se_there_had_they_not_moved": "2.16 to 2.88 Å", "nearest_Se_when_it_is_on_its_lattice_site": "4 at 2.42 Å"}, "size_correction_in_the_barrier_eV": -0.02, "by_the_learned_potential_alone": {"barrier_eV": 0.85, "energies_along_the_limiting_hop_without_size_correction_eV": [0.0, 0.17, 0.47, 0.75, 0.87, 0.72, 0.43, 0.17, 0.0], "limiting_hop_bows_by_Å": 0.8}}, "structure": {"cell": {"a": 5.595, "c": 11.049}, "sites": [["Cu", "4a", 0, 0, 0], ["Al", "4b", 0, 0, 0.5], ["Se", "8d", 0.2526, 0.25, 0.125]], "relaxed_in": "r²SCAN", "starting_structure": "a measured one from the Crystallography Open Database"}, "ground_state": {"method": "r²SCAN", "program": "dft", "energy_above_hull_meV_per_atom": 0, "magnetic_order": "none"}, "notes_on_the_results": {"notes": ["For comparison, r²SCAN by the DFT code puts the limiting saddle 0.84 eV above the same form of the vacancy, with the same correction for the cell's size, where HSE06 has 0.79. The semilocal functional's forces were already small for the vacancy and the saddle, which it left as the potential had relaxed them.", "On the vacancy as the potential had relaxed it, HSE06 found forces of 0.16 eV/Å (rms), and took 1 step, which moved atoms by up to 0.03 Å. On the saddle as the potential had relaxed it, HSE06 found forces of 0.16 eV/Å (rms), and took 1 step, which moved atoms by up to 0.05 Å.", "In the supercell the potential has 0.87 eV for the saddle that limits its own easiest path, and on the same structures, with no atom moved, a second potential, PET-OMat, has 0.79 eV."]}, "run_times": {"this_property": ["HSE06 single point, 9 runs: from 11 s (8 atoms, 32 k-points) to 1.8 min (63 atoms, 1 k-point, charged cell) on 16 vCPUs (AMD EPYC), summing to 13 min.", "r²SCAN single point, 4 runs: from 6 s (8 atoms, 32 k-points) to 33 s (63 atoms, 1 k-point, charged cell) on 4 vCPUs (AMD EPYC), summing to 94 s.", "The learned potential PET-MAD, relaxations and nudged elastic bands for a vacancy's hops (63 atoms, at least 2 paths, minima and saddles relaxed again with 319 atoms): 1.9 min on 16 vCPUs (Intel Xeon).", "The learned potential PET-MAD, finite-difference Hessian to precondition DFT's steps, 3 runs (63 atoms): 46 to 61 s each on 4 vCPUs (AMD EPYC), summing to 2.8 min.", "Together these used 4.1 vCPU-hours."]}}